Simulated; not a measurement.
{"formula": "RbPdF3", "space_group": "Pm-3m", "property": "a calculation that gave no result", "of": {"calculation": "a fit to the energies of spin orders", "settings": {"transition": "Néel"}}, "method": {"name": "a fit to the energies of spin orders, for the crystal as relaxed in r²SCAN", "program": "The DFT code for the ground state"}, "notes": ["The remaining notes are on the crystal's structure and ground state.", "r²SCAN can choose the wrong magnetic order, or give one to a crystal that really has none."], "caution": "The crystal's structure or ground state is in some doubt; see the notes after the results.", "structure": {"cell": {"a": 4.3}, "sites": [["Rb", "1a", 0, 0, 0], ["Pd", "1b", 0.5, 0.5, 0.5], ["F", "3c", 0, 0.5, 0.5]], "relaxed_in": "r²SCAN", "starting_structure": "a calculated one from the Materials Project"}, "ground_state": {"method": "r²SCAN", "program": "dft", "energy_above_hull_meV_per_atom": 0, "magnetic_order": "antiferromagnetic"}, "notes_on_the_results": {"notes": ["The calculation in r²SCAN gave no ordering temperature. The couplings were to be fitted to the energies of collinear orders. 14 runs were made, in cells of up to 20 atoms, of which 7 are left out, for moments that changed their sizes or directions. The k-meshes have 32 to 64 points. That leaves too few to fix the couplings, so there are no values. Spins that turn over or change size with their order don't follow a Heisenberg model.", "The remaining notes are on the crystal's structure and ground state.", "Learned potentials relaxed some other structures of this formula and put them higher, and DFT didn't calculate them, so one may still be lower.", "Without a U, the gap in r²SCAN of a compound with moments on an open d shell can be several times too narrow."]}, "run_times": {"this_calculation": ["r²SCAN single point, 22 runs (spin-polarised): from 6 s (10 atoms, 4×4×4 k-mesh) to 19 s (20 atoms, 36 k-points) on 4 vCPUs, summing to 3.8 min."]}}